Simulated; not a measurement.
{"formula": "Fe2RhIr9", "space_group": "P4/mmm", "property": "Bader charges", "method": {"name": "r²SCAN, with Bader's analysis of the density", "program": "our DFT code", "known_error": "In our tests on over 100 crystals, our DFT code's and VASP's mean charges of an element differed by 0.01 e in the median, and by about 0.3 e at most, in perchlorates, where our DFT code's match a calculation with all the electrons."}, "notes": ["Sites are numbered by element in the order of the structure's list, and are given only where an element's atoms differ by 0.05 e or more.", "A Bader charge is not an oxidation state: in a salt it's usually smaller, and in an alloy it also counts how the atoms share the space.", "Our own script averages the atoms' charges, and gives any maximum of the density on a bond between two like atoms of a non-metal or metalloid to those atoms.", "Electrons between the atoms, as in an electride, count as an atom's unless the density has a maximum there.", "The values leave out spin–orbit coupling.", "The remaining notes are on the crystal's structure and ground state.", "r²SCAN puts the magnetic metals Cr, Fe and Co too low in energy beside many of their compounds, so one that has been made can seem unstable, most of all where that element is among its competing phases.", "r²SCAN can give a metal moments that are too large, or that the real one lacks, and can choose the wrong order."], "structure": {"cell": {"a": 3.813, "c": 11.465}, "sites": [["Fe", "2g", 0, 0, 0.3354], ["Rh", "1a", 0, 0, 0], ["Ir", "1c", 0.5, 0.5, 0], ["Ir", "2e", 0, 0.5, 0.5], ["Ir", "2h", 0.5, 0.5, 0.3341], ["Ir", "4i", 0, 0.5, 0.1674]], "relaxed_in": "r²SCAN", "starting_structure": "a calculated one from the Alexandria database"}, "values": {"mean_charges_e": {"Fe": 0.91, "Rh": 0.19, "Ir": -0.22}, "charges_of_unlike_sites_e": {"Ir1": -0.08, "Ir2": -0.31, "Ir3": -0.29, "Ir4": -0.18}, "mean_basin_volumes_Å3": {"Fe": 9.0, "Rh": 12.5, "Ir": 15.1}}, "ground_state": {"method": "r²SCAN", "program": "our DFT code", "energy_above_hull_meV_per_atom": 30, "magnetic_order": "antiferromagnetic"}, "run_times": {"this_property": ["Our DFT code, r²SCAN single point with Bader charges (24 atoms, 400 k-points, spin-polarised): 3.0 min on 16 vCPUs (Intel Xeon)."]}}